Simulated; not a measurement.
{"formula": "Mg4CdS5", "space_group": "I-4m2", "property": "surface energy and band edges", "of": {"face": "(1 0 0)", "termination": "Mg4CdS5, with Mg4CdS5 at 2.02 Å beneath it as cut"}, "method": {"name": "r²SCAN on a slab, with HSE06 for the band edges that are marked so", "program": "dft", "known_error": "In our tests on ten faces, ionisation energies were on average 0.4 eV off in HSE06 and 0.8 in r²SCAN, and up to 1.1 and 1.7 too low (MgO), and seven faces' affinities 0.3 and 0.4 eV off on average, and up to 0.9 and 1.2; the surface energy is untested."}, "notes": ["The band edges are the crystal's own, and leave out the face's states in the gap.", "The cut breaks 7.0 Mg–S (2.45 to 2.46 Å) and 1.7 Cd–S (2.54 Å) bonds per nm², for the two new faces together.", "The slab is bare and stoichiometric. A learned potential (PET-OMat) chose its cut and starting positions, from which r²SCAN relaxed it, with its middle held. A reconstruction may have been missed.", "The remaining notes are on the crystal's structure and ground state.", "The gap in r²SCAN is typically 20 to 30% too narrow, by our tests."], "values": {"surface_energy_J_per_m2": 0.63, "ionisation_energy_eV": 6.6, "electron_affinity_eV": 3.34, "ionisation_energy_hse06_eV": 6.99, "electron_affinity_hse06_eV": 3.25, "gap_at_face_eV": 2.97, "filled_surface_states_above_valence_top_eV": 0.28, "tensile_surface_stress_averaged_over_directions_N_per_m": 0.0, "outer_atoms_move_out_from_slab_middle_A": {"Cd": -0.42, "S": {"least": 0.05, "greatest": 0.19}, "Mg": -0.36}}, "structure": {"cell": {"a": 4.037, "c": 28.479}, "sites": [["Mg", "4e", 0, 0, 0.2009], ["Mg", "4e", 0, 0, 0.3974], ["Cd", "2a", 0, 0, 0], ["S", "2c", 0, 0.5, 0.25], ["S", "4f", 0, 0.5, 0.054], ["S", "4f", 0, 0.5, 0.6518]], "relaxed_in": "r²SCAN", "starting_structure": "a calculated one, made by putting other elements into a structure from the Materials Project or the Crystallography Open Database and relaxing it with the learned potential PET-OMat", "slab": {"atoms": 90, "thickness_A": 18.2, "surface_cell": {"a": 4.04, "b": 28.48, "gamma": 90.0}}}, "ground_state": {"method": "r²SCAN", "program": "dft", "energy_above_hull_meV_per_atom": 27, "magnetic_order": "none"}, "notes_on_the_results": {"notes": ["The remaining notes are on the crystal's structure and ground state.", "Another structure of this formula, one from Alexandria in space group P3m1, lies 6 meV per atom below the crystal."]}, "run_times": {"this_property": ["The learned potential PET-OMat, first guess at the structure, which DFT may not use (10 atoms): 15 s on 4 vCPUs (Intel Xeon).", "The learned potential PET-OMat, screening and relaxations of candidate slabs, 4 runs (at most 128 atoms): from 41 s (1 face) to 11 min (14 faces) on 16 vCPUs, summing to 14 min.", "r²SCAN relaxation in a fixed cell, 6 runs (cell with vacuum): from 9 s (20 atoms, 9 k-points, 3 steps) to 78 s (90 atoms, 4 k-points, 5 steps) on 16 vCPUs (AMD EPYC), summing to 3.9 min.", "r²SCAN single point, 11 runs: from 19 s (60 atoms, 3 k-points, cell with vacuum) to 2.6 min (50 atoms, 56 k-points, cell with vacuum) on 16 vCPUs (AMD EPYC), summing to 10 min.", "r²SCAN single point, 7 runs: from 10 s (10 atoms, 48 k-points) to 58 s (60 atoms, 3 k-points, cell with vacuum) on 4 vCPUs (AMD EPYC), summing to 2.5 min.", "r²SCAN single point with band energies, 3 runs (cell with vacuum): from 46 s (40 atoms, 16 k-points, bands at 28 k-points) to 3.0 min (90 atoms, 5 k-points, bands at 15 k-points) on 16 vCPUs (AMD EPYC), summing to 6.7 min.", "r²SCAN single point with band energies (10 atoms, 25 k-points, bands at 1 k-point): 7 s on 4 vCPUs (AMD EPYC).", "HSE06 single point (10 atoms, 25 k-points): 11 s on 16 vCPUs (AMD EPYC).", "HSE06 single point (60 atoms, 3 k-points, cell with vacuum): 14 min on 32 vCPUs (AMD EPYC).", "HSE06 single point, 2 runs (cell with vacuum): 2.8 min (20 atoms, 9 k-points) and 18 min (60 atoms, 3 k-points) on 16 vCPUs (AMD EPYC).", "Together these used 22 vCPU-hours.", "These runs were for 5 cuts of its faces together."]}}